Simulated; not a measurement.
{"formula": "RbBiSiS4", "space_group": "P2_1/c", "property": "band gap under pressure", "method": {"name": "r²SCAN+rVV10, from cells of slightly less and more volume with the shape and atoms relaxed, at 0 K", "program": "dft", "known_error": "In our tests of r²SCAN on nine mostly stiff crystals without moments, the gap's dE/d ln V was on average 1.0 eV from the measured one and its dE/dP 7 meV per GPa, though a soft crystal's error per GPa can be many times that."}, "notes": ["The slopes leave out spin–orbit coupling, which can change them.", "The remaining notes are on the crystal's structure and ground state.", "Without spin–orbit coupling, the gap in r²SCAN+rVV10 of a compound of Pb, Bi or Po can be far wider than the real one, as it is in PbTe and Bi₂Te₃.", "With spin–orbit coupling a gap in r²SCAN+rVV10 is usually too narrow, so it needn't be nearer the real one than the gap without."], "caution": "Some of these results are doubtful; see the notes after them.", "values": {"gap_slope_with_pressure_meV_per_GPa": -42.4, "gap_slope_with_log_volume_eV": 1.0, "least_direct_gap_slope_with_log_volume_eV": 0.99, "hydrostatic_bulk_modulus_GPa": 23.6}, "structure": {"cell": {"a": 6.47, "b": 6.731, "c": 17.745, "beta": 108.33}, "sites": [["Rb", "4e", 0.219, 0.2534, 0.4655], ["Bi", "4e", 0.2617, 0.2051, 0.2226], ["Si", "4e", 0.2971, 0.7304, 0.8412], ["S", "4e", 0.0944, 0.7555, 0.414], ["S", "4e", 0.0978, 0.685, 0.7205], ["S", "4e", 0.4775, 0.5065, 0.1351], ["S", "4e", 0.4914, 0.509, 0.3557]], "relaxed_in": "r²SCAN+rVV10", "starting_structure": "a measured one from the Crystallography Open Database"}, "ground_state": {"method": "r²SCAN+rVV10", "program": "dft", "energy_above_hull_meV_per_atom": 0, "band_gap_eV": 2.27, "band_gap_with_spin_orbit_eV": 1.83, "magnetic_order": "none"}, "notes_on_the_results": {"notes": ["With 2% less and more volume (steps of 0.02 in ln V), and the shape and atoms relaxed, the pressure changes by +0.51 and −0.43 GPa, which is a bulk modulus of 23.6 GPa. Each 1% of volume changes a by 0.27%, b by 0.32% and c by 0.34%, and the angles too.", "The r²SCAN+rVV10 gap changes by −17 meV when squeezed and by +23 meV when stretched, so dE/d ln V is 1.00 eV and dE/dP is −42.4 meV per GPa.", "The least direct gap changes by −18 meV when squeezed and by +22 meV when stretched, so its dE/d ln V is 0.99 eV and its dE/dP is −41.8 meV per GPa.", "A slope of under 1 eV in the volume is within the method's error, so even its sign is unsure."]}, "run_times": {"this_property": ["r²SCAN+rVV10 relaxation in a fixed cell, 9 runs (28 atoms, 60 k-points): from 26 s (3 steps) to 94 s (7 steps) on 16 vCPUs (AMD EPYC), summing to 7.0 min.", "r²SCAN+rVV10 single point with band energies, 3 runs (28 atoms, 18 k-points, bands at 29 k-points): 13 to 22 s each on 16 vCPUs (AMD EPYC), summing to 52 s.", "Together these used 2.1 vCPU-hours."]}}